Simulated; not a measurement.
{"formula": "CoV3S6", "space_group": "P6_322", "property": "band gap", "method": {"name": "HSE06, without phonons or spin–orbit coupling", "program": "dft", "known_error": "In our tests on 44 magnetic insulators of 3d metals, HSE06 missed the measured gap, mostly an edge of absorption, by 0.7 eV on average, and was usually too wide."}, "notes": ["Whether the gap is direct is judged in the zone of the magnetic cell, which is twice as large as the crystal's primitive cell and folds its bands.", "HSE06 can open a false gap in a magnetic chalcogenide, pnictide or intermetallic compound of V, Cr, Fe, Co or Ni that is really a metal, or make a real gap far too wide: in one of our tests three times the measured one.", "The remaining notes are on the crystal's structure and ground state.", "Without a U, r²SCAN can turn an insulating sulfide or selenide with moments into a metal, as r²SCAN did GaV₄S₈ in our tests, though most such metals had no gap in HSE06 either.", "r²SCAN can give a metal moments that are too large, or that the real one lacks, and can choose the wrong order."], "caution": "Some of these results are doubtful; see the notes after them.", "structure": {"cell": {"a": 5.555, "c": 11.733}, "sites": [["Co", "2c", "1/3", "2/3", 0.25], ["V", "2a", 0, 0, 0], ["V", "4f", "1/3", "2/3", 0.5023], ["S", "12i", -0.0015, 0.3324, 0.624]], "relaxed_in": "r²SCAN", "starting_structure": "a guess, made by putting other elements into another crystal's structure, and relaxing or resizing it with learned potentials"}, "values": {"band_gap_eV": 0.49, "gap_type": "indirect", "least_direct_gap_eV": 0.66}, "ground_state": {"method": "r²SCAN", "program": "dft", "energy_above_hull_meV_per_atom": 47, "band_gap_eV": 0.0, "magnetic_order": "antiferromagnetic"}, "notes_on_the_results": {"notes": ["The moments change markedly in HSE06: one on V is 1.28 μB, against 0.47 μB in r²SCAN.", "The remaining notes are on the crystal's structure and ground state.", "In its magnetic order, a distortion shifts atoms by up to 0.01 Å, which is averaged out in the structure that is given."]}, "run_times": {"this_property": ["HSE06 single point with band energies, 3 runs (40 atoms, 30 k-points, spin-polarised): from 4.5 min (bands at 11 k-points) to 6.3 min (bands at 7 k-points) on 32 vCPUs (AMD EPYC), summing to 16 min.", "PBEsol+U single point, 6 runs (40 atoms, 4 k-points, spin-polarised): 16 to 22 s each on 4 vCPUs (AMD EPYC), summing to 1.9 min.", "PBEsol+U search for the lowest filling of the orbitals (40 atoms, 4 k-points, spin-polarised, light settings): 10 min on 4 vCPUs (AMD EPYC).", "Together these used 9.6 vCPU-hours."]}}